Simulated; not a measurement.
{"formula": "W3P", "space_group": "I-42m", "property": "Bader charges", "method": {"name": "r²SCAN, with Bader's analysis of the density", "program": "our DFT code", "known_error": "In our tests on over 100 crystals, our DFT code's and VASP's mean charges of an element differed by 0.01 e in the median, and by about 0.3 e at most, in perchlorates, where our DFT code's match a calculation with all the electrons."}, "notes": ["Sites are numbered by element in the order of the structure's list, and are given only where an element's atoms differ by 0.05 e or more.", "A Bader charge is not an oxidation state: in a salt it's usually smaller, and in an alloy it also counts how the atoms share the space.", "Our own script averages the atoms' charges, and gives any maximum of the density on a bond between two like atoms of a non-metal or metalloid to those atoms.", "Electrons between the atoms, as in an electride, count as an atom's unless the density has a maximum there.", "The values leave out spin–orbit coupling."], "values": {"mean_charges_e": {"W": 0.43, "P": -1.3}, "charges_of_unlike_sites_e": {"W1": 0.55, "W2": 0.33, "W3": 0.42}, "mean_basin_volumes_Å3": {"W": 14.7, "P": 14.1}}, "structure": {"cell": {"a": 9.824, "c": 4.822}, "sites": [["W", "8f", 0.3542, 0, 0], ["W", "8i", 0.0938, 0.0938, 0.2336], ["W", "8i", 0.1997, 0.1997, 0.7285], ["P", "8g", 0.2921, 0, 0.5]], "relaxed_in": "r²SCAN", "starting_structure": "a calculated one from the Materials Project"}, "ground_state": {"method": "r²SCAN", "program": "our DFT code", "energy_above_hull_meV_per_atom": 104, "magnetic_order": "none"}, "notes_on_the_results": {"notes": ["The remaining notes are on the crystal's structure and ground state.", "The crystal's relaxation began in space group I-4 with 16 atoms in the primitive cell, and ended within 0.03 Å of the higher symmetry of space group I-42m."]}, "run_times": {"this_property": ["Our DFT code, r²SCAN single point with Bader charges (16 atoms, 375 k-points): 28 s on 16 vCPUs (AMD EPYC)."]}}